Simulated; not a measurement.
{"formula": "La6SbO12", "space_group": "R-3", "property": "a calculation that gave no result", "of": {"calculation": "the phonons' Boltzmann equation", "settings": {"functional": "r2SCAN", "temperature": 300, "grain": 100}}, "method": {"name": "the phonons' Boltzmann equation, for the crystal as relaxed in r²SCAN", "program": "dft"}, "notes": ["The remaining notes are on the crystal's structure and ground state.", "r²SCAN can give a metal moments that are too large, or that the real one lacks, and can choose the wrong order."], "caution": "The crystal's structure or ground state is in some doubt; see the notes after the results.", "structure": {"cell": {"a": 10.362, "c": 9.907}, "sites": [["La", "18f", 0.051, 0.2581, 0.6534], ["Sb", "3a", 0, 0, 0], ["O", "18f", 0.0383, 0.2275, 0.4043], ["O", "18f", 0.0419, 0.1835, 0.8929]], "relaxed_in": "r²SCAN", "starting_structure": "a calculated one from the Alexandria database"}, "ground_state": {"method": "r²SCAN", "program": "dft", "energy_above_hull_meV_per_atom": 49, "magnetic_order": "ferromagnetic"}, "notes_on_the_results": {"notes": ["The conductivity isn't settled, since in 2 of the first 2 pairs of displaced supercells the electrons settled with other magnetic moments than the crystal's at rest. The supercells have other k-points and another smearing than the ground state, which can change a metal's moments too.", "The remaining notes are on the crystal's structure and ground state.", "The ground state's Fermi level lies less than 0.1 eV below a gap of about 4.1 eV, with 1 hole between them for every 19 atoms. The crystal's carriers and moments are those of holes in its anions' p bands. A functional without exact exchange spreads such holes too far, and so can a hybrid on the same symmetric structure. A real crystal would probably trap them, on single anions or in bonds between two, and not be a magnetic metal."]}, "run_times": {"this_calculation": ["Drawing of randomly displaced supercells: 2 s on 4 vCPUs (AMD EPYC).", "r²SCAN single point, 4 runs (spin-polarised): from 63 s (57 atoms, 3×3×3 k-mesh) to 1.7 min (95 atoms, 12 k-points) on 16 vCPUs (AMD EPYC), summing to 5.3 min.", "Together these used 85 vCPU-minutes."]}}